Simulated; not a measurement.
{"formula": "MoOSeCl7", "space_group": "P-1", "property": "orbital make-up of the electronic states", "method": {"name": "r²SCAN+U+rVV10 (U = 2.7 eV on Mo), with Löwdin's projections of the states", "program": "our DFT code", "known_error": "In our tests on eleven compounds of Cr to Ni, VASP's U, which acts on other orbitals than our DFT code's, gave the d states 1 to 9 points more of the valence edge, in one made the lowest empty state another band's, and moved the d states' centre up by up to 0.4 eV and the anion's p down by up to 0.6 in the five where those were compared, while another choice of orbitals often changes a share by 10 to 60% of itself."}, "notes": ["Our DFT code projects the states on free atoms' orbitals, made orthogonal by Löwdin's method, and our own script averages over energy, so counts and shares are approximate.", "A shell's centre is the mean energy of the middle 80% of its filled states, over all its element's atoms, and its marks are the means around their 10% and 90% points. Its count includes its share of the bonds, so a formally empty shell has one too.", "What a shell has below the lowest energy that is counted, as in the 2s bands of N, O and F, is left out, so its count can be short.", "Energies are from the valence-band top, and states are counted down to −12 eV. A shell may have gaps between its marks, so its centre is a mean and needn't be a level. Weight in a distant band can pull a mark far out, and the centre too.", "The U lowers the filled states of the shell that it acts on and raises the empty ones, so these figures depend on its size.", "The shares of the highest filled and the lowest empty state are means over any states that are degenerate with them. Those within 0.3 eV can differ, since a flatter band nearby can outweigh that state.", "The rest of the states lies in shells that aren't named, such as most elements' outer s, or in no orbital, as between the atoms. Most metals' empty p shells aren't projected on, so their neighbours' counts and shares take in part of that weight.", "These states are calculated without spin–orbit coupling, which would split Se 4p.", "The remaining notes are on the crystal's structure and ground state.", "r²SCAN+U+rVV10 can choose the wrong magnetic order, or give one to a crystal that really has none.", "A U can give moments to a compound with one d electron that really has none, as it does the metal SrVO₃, and VO₂, whose ions really pair."], "caution": "The crystal's structure or ground state is in some doubt; see the notes after the results.", "structure": {"cell": {"a": 7.632, "b": 7.939, "c": 9.458, "alpha": 91.57, "beta": 67.35, "gamma": 72.24}, "sites": [["Mo", "2i", 0.1674, 0.1527, 0.1173], ["O", "2i", 0.0514, 0.7818, 0.8958], ["Se", "2i", 0.4968, 0.2637, 0.712], ["Cl", "2i", 0.1021, 0.2742, 0.3657], ["Cl", "2i", 0.1686, 0.8722, 0.204], ["Cl", "2i", 0.2089, 0.3459, 0.693], ["Cl", "2i", 0.2882, 0.3922, 0.0286], ["Cl", "2i", 0.3184, 0.8893, 0.5223], ["Cl", "2i", 0.4031, 0.9743, 0.866], ["Cl", "2i", 0.4332, 0.4924, 0.3266]], "relaxed_in": "r²SCAN+U+rVV10 (U = 2.7 eV on Mo)", "starting_structure": "a calculated one from the Materials Project"}, "values": {"filled_shells": {"Mo 4d": {"electrons_per_atom": 3.8, "centre_eV": -3.91, "lower_mark_eV": -4.7, "upper_mark_eV": -1.2}, "O 2p": {"electrons_per_atom": 4.3, "centre_eV": -4.01, "lower_mark_eV": -4.7, "upper_mark_eV": -2.0}, "Se 4p": {"electrons_per_atom": 2.5, "centre_eV": -5.7, "lower_mark_eV": -6.0, "upper_mark_eV": -3.7}, "Cl 3p": {"electrons_per_atom": 5.2, "centre_eV": -2.26, "lower_mark_eV": -4.8, "upper_mark_eV": -0.9}}, "shares_within_0.3_eV_of_the_valence_band_top_percent": {"Cl 3p": 63, "Mo 4d": 34, "Se 4p": 1, "the rest": 2}, "shares_within_0.3_eV_of_the_conduction_band_bottom_percent": {"Cl 3p": 34, "Se 4p": 30, "Mo 4d": 21, "O 2p": 6, "the rest": 8}, "shares_of_the_highest_filled_state_percent": {"Cl 3p": 63, "Mo 4d": 34, "the rest": 3}, "shares_of_the_lowest_empty_state_percent": {"Cl 3p": 36, "Se 4p": 29, "Mo 4d": 24, "O 2p": 2, "the rest": 9}}, "ground_state": {"method": "r²SCAN+U+rVV10", "program": "our DFT code", "energy_above_hull_meV_per_atom": 3, "magnetic_order": "antiferromagnetic", "kind_of_order_is_decided_in_this_method": false}, "notes_on_the_results": {"notes": ["The remaining notes are on the crystal's structure and ground state.", "The magnetic order is undecided, since the lowest states are too close to rank with confidence.", "The gap depends on the order: in r²SCAN+U+rVV10 and on the same k-points, another state, with a net moment of 1.0 μB per formula unit, has a gap that is 0.11 eV narrower.", "The electrons with a U may settle in several states, and this is the lowest that a search found in this cell.", "The gap in r²SCAN+U+rVV10 may be too narrow, but a U on Mo or W can also open a gap in a crystal that is really a metal."]}, "run_times": {"this_property": ["Our DFT code, r²SCAN+U+rVV10 single point with density of states (20 atoms, 48 k-points, 504-point k-mesh for the density of states, spin-polarised): 16 min on 16 vCPUs (AMD EPYC)."]}}